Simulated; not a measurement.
{"formula": "Li4ScUO6", "space_group": "C2", "property": "effective masses", "method": {"name": "r²SCAN+U without spin–orbit coupling or phonons, as the bare bands' conductivity masses, averaged over each edge's carriers at 300 K", "program": "The DFT code and BoltzTraP2 26.3.1"}, "notes": ["A carrier's mass is the harmonic mean over directions.", "The distance to the next band is the least at one k-point, among the states within 0.1 eV of the edge.", "A density-of-states mass is that of one band with both spins which would hold as many carriers.", "The moments are held in their order, which a real crystal may have lost at 300 K. Another order, even of nearly the same energy, can halve or double a heavy mass.", "Values are capped at 50 mₑ. A heavier mass is only rough, and the interpolation's noise can make it far too light.", "These masses can depend strongly on the U, and with the same U two codes differed by a quarter in one of our tests. Real carriers in such a crystal may hop as small polarons, which are left out.", "In reality an actinide's 5f bands are much changed by spin–orbit coupling and by correlation, which are left out, so the figures for any edge that is made of them are only a rough guide.", "Coordinates of k are in the reciprocal axes of the conventional cell.", "The remaining notes are on the crystal's structure and ground state.", "The ground state's moments on uranium are the spins alone, without the orbital moments that spin–orbit coupling brings. The real moments on uranium, and their order, may be quite different, or they may vanish.", "In our tests on UO₂, CeO₂ and CeF₃, the gap in r²SCAN+U was about 1 to 3 eV too narrow (against the measured gaps in Chen and Kaltsoyannis, J. Phys. Chem. C 126, 11426, 2022; Lukens et al., Chemical Science, 2023; and Itoh et al., Journal of Luminescence, 2009).", "With spin–orbit coupling a gap in r²SCAN+U is usually too narrow, so it needn't be nearer the real one than the gap without.", "r²SCAN+U can choose the wrong magnetic order, or give one to a crystal that really has none."], "caution": "Some of these results are doubtful; see the notes after them.", "values": {"electron_mass_mₑ": 13, "electron_masses_by_direction_mₑ": {"along b": 6.6, "at 9° from a": 16, "at 9° from the normal to the ab plane": "over 50"}, "electron_density_of_states_mass_mₑ": 18, "effective_density_of_conduction_states_at_300_K_per_cm3": 1.9e+21, "conduction_bottom_at": "near k = (0, 0.33, 0)", "distance_to_the_next_conduction_band_of_its_spin_eV": 0.01, "distance_to_the_conduction_bottom_of_the_other_spin_eV": 0.1, "hole_mass_mₑ": "over 50", "hole_masses_by_direction_mₑ": {"at 3° from c": 36, "along b": "over 50", "at 3° from the normal to the bc plane": "over 50"}, "hole_density_of_states_mass_mₑ": 19, "effective_density_of_valence_states_at_300_K_per_cm3": 2e+21, "valence_top_at": "zone-boundary point k = (0, 1, 0)", "distance_to_the_next_valence_band_of_its_spin_eV": 1.42, "distance_to_the_valence_top_of_the_other_spin_eV": 1.38}, "structure": {"cell": {"a": 5.436, "b": 9.568, "c": 5.194, "beta": 108.74}, "sites": [["Li", "2a", 0, 0, 0], ["Li", "2a", 0, 0.2987, 0], ["Li", "2a", 0, 0.6887, 0], ["Li", "2b", 0, 0.1589, 0.5], ["Sc", "2b", 0, 0.8272, 0.5], ["U", "2b", 0, 0.4944, 0.5], ["O", "4c", 0.2274, 0.6642, 0.7406], ["O", "4c", 0.2475, 0.8339, 0.2617], ["O", "4c", 0.2408, 0.9856, 0.7281]], "relaxed_in": "r²SCAN+U (U = 1 eV on uranium)", "starting_structure": "a calculated one from the Open Quantum Materials Database"}, "ground_state": {"method": "r²SCAN+U", "program": "dft", "energy_above_hull_meV_per_atom": 48, "magnetic_order": "ferromagnetic", "kind_of_order_is_decided_in_this_method": false}, "notes_on_the_results": {"notes": ["Electrons, whose edge lies at a point near k = (0, 0.33, 0): 6.63 mₑ along b, 16.4 at 9° from a and 59 at 9° from the normal to the ab plane, with a harmonic mean of 13.1. Their density-of-states mass, that of one band with both spins which would hold as many carriers as all their valleys do, is 17.8 mₑ. At the edge's own wavevector, the next band of its spin lies 0.19 eV higher. Among the states within 0.1 eV of the edge, that vertical distance falls to about 0.01 eV. The other spin's edge lies about 0.10 eV higher.", "Holes, whose edge lies at the zone-boundary point k = (0, 1, 0): 36.5 mₑ at 3° from c, 71 along b and 130 at 3° from the normal to the bc plane, with a harmonic mean of 61. Their density-of-states mass, that of one band with both spins which would hold as many carriers as all their valleys do, is 18.5 mₑ. At the edge's own wavevector, the next band of its spin lies 1.87 eV lower. Among the states within 0.1 eV of the edge, that vertical distance falls to about 1.42 eV. The other spin's edge lies about 1.38 eV lower.", "HSE06 puts the conduction bottom at Γ, so the electrons' masses may differ from these.", "The remaining notes are on the crystal's structure and ground state.", "The magnetic order is undecided, since the lowest states are too close to rank with confidence."], "on_the_method": {"known_error": "We have no test on magnets or on bands as narrow as its electrons' and holes', whose masses depend strongly on the functional and the U, and whose real carriers often hop as small polarons."}}, "run_times": {"this_property": ["r²SCAN+U single point with band energies, 5 runs (12 atoms, 288 k-points, spin-polarised): from 24 s (bands at 1 k-point) to 79 s (bands at 306 k-points) on 16 vCPUs (Intel Xeon), summing to 3.9 min.", "BoltzTraP2, band interpolation and Boltzmann transport (12 atoms, 9 bands, 396 irreducible k-points): 7 s on 4 vCPUs (AMD EPYC).", "Together these used 62 vCPU-minutes."]}}